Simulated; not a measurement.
{"formula": "K2NaPuO5", "space_group": "Immm", "property": "surface energy and band edges", "of": {"face": "(1 0 5)", "terminations": ["half a plane of K, with half a plane of O at 0.10 Å, half a plane of Pu at 1.29 Å, K at 2.15 Å, 2 O at 2.25 Å, NaO0.5 (out of NaO) at 2.37 Å, half a plane of O at 2.48 Å, half a plane of K at 2.59 Å and Pu at 3.44 Å beneath it as cut", "half a plane of K, with half a plane of O at 0.11 Å, 0.5 O (out of NaO) at 0.22 Å, half a plane of Pu at 1.29 Å, K at 2.15 Å, 2 O at 2.26 Å, NaO at 2.37 Å, half a plane of O at 2.48 Å, half a plane of K at 2.59 Å and Pu at 3.44 Å beneath it as cut"]}, "method": {"name": "r²SCAN on a slab", "program": "dft"}, "notes": ["The cut isn't flat, but goes round some atoms.", "The cut breaks 18.0 K–O (2.63 to 2.87 Å), 6.9 Na–O (2.93 to 2.99 Å) and 1.4 Pu–O (2.13 Å) bonds per nm², for the two new faces together.", "The slab's two sides differ, so its energy and stress are their means, and any pair of numbers is in the order of the terminations.", "The slab is bare and stoichiometric. A learned potential (PET-OMat) chose its cut.", "The values leave out spin–orbit coupling.", "The remaining notes are on the crystal's structure and ground state.", "A partly filled 5f shell has several states in r²SCAN, and a calculation can end in one that is up to 0.1 eV per atom above the lowest, with another gap and another ranking of the magnetic orders.", "r²SCAN puts the filled 5f levels of plutonium too high and the empty ones too low, so the real gap may be much wider than r²SCAN's, as it was by 1.5 to 2 eV in our tests of three dioxides.", "With spin–orbit coupling a gap in r²SCAN is usually too narrow, so it needn't be nearer the real one than the gap without.", "r²SCAN can choose the wrong magnetic order, or give one to a crystal that really has none."], "caution": "Some of these results are doubtful; see the notes after them.", "values": {"mean_surface_energy_J_per_m2": null, "ionisation_energy_eV": null, "electron_affinity_eV": null}, "structure": {"cell": {"a": 4.256, "b": 5.862, "c": 12.452}, "sites": [["K", "4i", 0, 0, 0.2797], ["Na", "2b", 0, 0.5, 0.5], ["Pu", "2d", 0.5, 0, 0.5], ["O", "2c", 0.5, 0.5, 0], ["O", "8l", 0, 0.2693, 0.1105]], "relaxed_in": "r²SCAN", "starting_structure": "a calculated one from the Alexandria database", "slab": {"atoms": 144, "thickness_A": 17.2, "surface_cell": {"a": 11.72, "b": 12.67, "gamma": 103.4}}}, "ground_state": {"method": "r²SCAN", "program": "dft", "energy_above_hull_meV_per_atom": 68, "magnetic_order": "antiferromagnetic"}, "notes_on_the_results": {"notes": ["As cut, the slab has an electric field inside, from a polar cut or from charge that passes between its sides, and it wasn't relaxed. Another termination of this face needn't have one. Such a field tilts a slab's levels, and makes its energy depend on its thickness. So its figures are unreliable, and none is given as a value.", "The remaining notes are on the crystal's structure and ground state.", "The ground state's moments on plutonium are the spins alone, without the orbital moments that spin–orbit coupling brings. The real moments on plutonium, and their order, may be quite different, or they may vanish."], "on_the_method": {"known_error": "None applies, since it gives no value."}}, "run_times": {"this_property": ["The learned potential PET-OMat, first guess at the structure, which DFT may not use (18 atoms): 10 s on 4 vCPUs (AMD EPYC).", "The learned potential PET-OMat, screening and relaxations of candidate slabs, 3 runs: from 2.6 min (at most 96 atoms, 1 face) to 8.6 min (at most 96 atoms, 14 faces) on 16 vCPUs (Intel Xeon), summing to 15 min.", "r²SCAN single point, 2 runs (144 atoms, spin-polarised, cell with vacuum): 23 min (4 k-points) and 2.1 h (25 k-points) on 32 vCPUs (AMD EPYC).", "r²SCAN single point, 2 runs (18 atoms, spin-polarised): 23 s (48 k-points) and 6.3 min (775 k-points) on 16 vCPUs (AMD EPYC).", "r²SCAN single point, with its SCF unconverged (144 atoms, 25 k-points, spin-polarised, cell with vacuum): 2.0 h on 32 vCPUs (AMD EPYC).", "r²SCAN single point, out of memory (144 atoms, 25 k-points, spin-polarised, cell with vacuum): 3 s on 32 vCPUs (AMD EPYC).", "r²SCAN single point with band energies (18 atoms, 3×3×3 k-mesh, bands at 1 k-point, spin-polarised): 25 s on 4 vCPUs (AMD EPYC).", "HSE06 single point with band energies, 2 runs (18 atoms, 3×3×3 k-mesh, bands at 5 k-points, spin-polarised): 2.1 to 12 min each on 16 vCPUs (AMD EPYC).", "PBEsol+U single point, 2 runs (18 atoms, 8 k-points, spin-polarised): 7 to 8 s each on 4 vCPUs (AMD EPYC).", "PBEsol+U search for the lowest filling of the orbitals (18 atoms, 8 k-points, spin-polarised, light settings): 6 s on 4 vCPUs (AMD EPYC).", "Together these used 152 vCPU-hours."]}}